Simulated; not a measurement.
{"material": "amorphous Hf₉₃La₇ oxide", "nominal_atomic_percent": {"Hf": 31.37, "La": 2.36, "O": 66.27}, "how_its_cells_were_made": "The learned potential PET-MAD-S 1.6 cooled 6 melts of about 100 atoms (starting temperature 4400 to 4500 K) at 96 to 99 K/ps, with its pressure corrected to DFT's, to 45% of their starting temperature, and then to 300 K in a few ps. VASP, in r²SCAN+rVV10 without spin, then relaxed each glass's atoms and volume at 0 K. Springs kept the hot anions from pairing. So fast a quench leaves more disorder than a real glass has, and the composition may really crystallise or unmix.", "cell": "Number 6 of 6. One cell's values scatter about the glass's.", "atoms_in_the_cell": {"Hf": 32, "La": 2, "O": 67}, "structure": {"method": "A learned potential's quench, last relaxed in r²SCAN+rVV10 by our DFT code.", "cubic_cell_side_angstrom": 10.814, "positions_angstrom": {"Hf": [[10.62, 9.92, 4.35], [9.23, 4.87, 2.23], [1.67, 4.1, 2.18], [3.82, 9.82, 8.87], [0.52, 5.54, 4.95], [6.62, 2.35, 5.16], [9.94, 2.58, 4.95], [4.25, 0.43, 5.23], [6.24, 1.48, 10.59], [5.82, 4.39, 8.28], [8.73, 9.01, 0.98], [6.9, 9.45, 6.24], [2.88, 0.77, 2.17], [3.66, 3.87, 5.21], [0.89, 3.71, 7.46], [6.29, 7.6, 8.9], [9.19, 6.22, 7.54], [0.49, 7.43, 2.17], [0.87, 6.22, 10.05], [6.77, 6.38, 1.32], [8.35, 7.63, 3.88], [5.28, 3.17, 2.34], [8.78, 1.45, 1.91], [3.55, 6.32, 7.27], [9.07, 1.18, 7.92], [1.07, 8.06, 7.03], [5.58, 9.33, 1.01], [3.86, 6.41, 0.26], [6.39, 5.68, 5.24], [0.71, 10.15, 10.54], [8.9, 3.81, 9.94], [1.43, 0.42, 7.6]], "La": [[2.93, 2.79, 10.0], [3.65, 8.0, 3.91]], "O": [[2.85, 6.6, 9.17], [7.91, 1.93, 9.48], [10.66, 0.27, 8.89], [7.17, 8.07, 10.69], [0.19, 5.44, 1.24], [4.94, 7.44, 1.69], [10.62, 8.35, 0.23], [1.78, 9.23, 8.67], [8.41, 2.09, 6.18], [2.57, 0.51, 4.11], [7.78, 4.82, 8.52], [10.15, 4.34, 6.18], [2.12, 2.25, 7.86], [0.63, 9.86, 6.21], [10.03, 6.35, 3.57], [4.41, 1.85, 1.01], [1.82, 5.93, 3.39], [8.06, 10.39, 7.61], [2.47, 0.4, 9.77], [0.05, 1.55, 6.46], [7.29, 10.69, 1.01], [1.58, 10.31, 1.47], [2.71, 4.77, 0.61], [2.06, 7.3, 0.85], [1.71, 2.3, 1.34], [8.74, 9.33, 5.03], [9.85, 5.48, 9.56], [5.57, 5.9, 9.89], [9.78, 8.92, 2.76], [4.2, 5.87, 5.21], [4.53, 8.32, 10.17], [10.73, 3.91, 3.47], [3.32, 3.4, 3.19], [4.21, 10.01, 2.17], [0.02, 7.27, 8.5], [4.55, 2.32, 5.94], [5.24, 4.97, 1.45], [8.27, 5.98, 5.73], [6.49, 3.96, 6.45], [5.22, 10.66, 10.14], [5.4, 1.48, 3.64], [9.6, 3.01, 1.06], [1.24, 8.55, 3.73], [10.45, 7.18, 5.93], [3.4, 10.79, 7.11], [7.89, 4.83, 0.66], [5.32, 2.86, 9.46], [7.14, 8.49, 2.36], [3.86, 4.34, 7.46], [6.33, 0.5, 5.88], [5.5, 9.06, 7.8], [1.6, 5.82, 6.75], [7.38, 5.78, 3.23], [7.96, 7.71, 7.84], [6.61, 7.7, 4.97], [5.64, 6.33, 7.35], [2.96, 8.01, 6.37], [5.69, 4.01, 4.16], [4.92, 9.43, 5.04], [6.98, 2.4, 1.4], [10.09, 0.91, 3.6], [8.27, 2.77, 3.66], [9.79, 0.02, 0.72], [10.12, 2.97, 8.57], [1.68, 3.69, 5.41], [8.88, 6.93, 1.57], [1.39, 4.47, 9.22]]}}, "density": {"method": "The volume that VASP's r²SCAN+rVV10 gave after the learned potential's quench.", "known_error": "It was 4% from the measured density (root mean square) in 45 oxide glasses and dense films.", "g_per_cm3": 9.27}, "thermal_conductivity": {"method": "Calculated by the harmonic theory of Allen and Feldman, in r²SCAN+rVV10 without spin, by our plane-wave PAW DFT code. That relaxed the cell's atoms again at its volume, to 0.003 eV/Å, and found its force constants by perturbation theory, at 500 eV and Γ. They were interpolated to 4×4×4 wavevectors, with the long-ranged forces of the Born charges. A mode's diffusivity sums its couplings to the others by the heat flux, and we gave that sum's delta function a Gaussian's standard deviation of 1.1 meV, which is four spacings of the lower half of the modes. The modes have Bose–Einstein statistics, and the structure is frozen at every temperature. Anharmonicity, the long free paths of sound waves, any electrons' heat and a film's interfaces are left out.", "known_error": "It usually reads low, and it failed its check on films. For about 55 bulk oxide glasses at room temperature, it gave a median 0.8 of the measured value, and 0.65 to 1.1 for eight in ten. About a quarter of those were measured as diffusivities, which we multiplied by our own heat capacities. For 19 oxide and nitride films the median was 0.8 too, but that range was 0.5 to 1.6, and it predicted the changes between one laboratory's films no better than assuming none. In–Zn and In–Ga–Zn oxides read 0.45 to 0.75, and no oxide of Hf or Zr could be checked. Other temperatures are nearly unchecked, and the cold values can be much lower still, as Si₃N₄'s was at 100 K.", "at_300_k_w_per_m_k": 0.856, "along_x_y_and_z_at_300_k_w_per_m_k": [0.918, 0.848, 0.802], "by_temperature_w_per_m_k": {"100 K": 0.43, "150 K": 0.589, "200 K": 0.708, "250 K": 0.794, "300 K": 0.856, "400 K": 0.933, "500 K": 0.975, "600 K": 1.0}}, "dielectric_response": {"method": "Perturbation theory in r²SCAN+rVV10 by our DFT code, on a shifted 2×2×2 mesh, with the ions' part from the harmonic modes at Γ. One soft mode can dominate that part in a cell.", "known_error": "These weren't themselves checked against measurements. In 356 oxide cells both constants were a median 2% above those of a method in VASP, whose static constant erred by about 25% against measured oxides. That one was 1.6 to 1.8 times too high for five of nine films with much La or Zr, and only 0.4 to 0.6 of the four highest measured constants, those of Nb₂O₅, SrTa₂O₆, LaLuO₃ and a bismuth borate.", "electronic_dielectric_constant": 4.39, "static_dielectric_constant": 22.2, "mean_born_charges_e": {"Hf": 4.98, "La": 4.37, "O": -2.51}}, "run_times": ["r²SCAN+rVV10 relaxation, perturbation theory with a field and Allen–Feldman sums in our DFT code (101 atoms): 747 s on 16 vCPUs (AMD EPYC)."]}